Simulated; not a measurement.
{"property": "hyperfine couplings of a paramagnetic defect, as ESR and ENDOR would see them", "host": "wurtzite GaN", "formula": "GaN", "defect": "an interstitial F", "symbol": "F_i", "charge": 0, "spin_S": "1/2", "method": "Every coupling is calculated by DFT, and not measured, in the plane-wave PAW program VASP 6.6.1 (a patched build), with the tensors as in Szász, Hornos, Marsman and Gali (Phys. Rev. B 88, 075202). Each is under its method's name: the screened hybrid HSE06; DD-PBE0, an unscreened hybrid with a share of 1/ε∞ = 0.184 of exact exchange (with ε∞ from r²SCAN in our DFT code); the meta-GGA r²SCAN; or the GGA PBEsol. With less exact exchange a trapped carrier tends to spread further. The cell has 156 sites, on r²SCAN's lattice from our DFT code, with the Γ point alone, a cutoff of 405 eV and the PAW files F, Ga_d_GW and N. The starting structure and the spin came from an earlier search over sites, shapes and spins, in r²SCAN and HSE06 in our DFT code. HSE06 relaxed it at that spin, aiming at forces under 0.05 eV/Å. Each method was then made self-consistent at that one structure and spin, from HSE06's orbitals. To show the one k-point's error, which is probably smaller in the hybrids, PBEsol was also run on a 2×2×2 Monkhorst–Pack mesh. The contact term includes VASP's perturbative term for the core's polarisation at F and N, which VASP finds with a GGA's potential in every method. It leaves out the frozen core's polarisation at Ga. The calculation is scalar-relativistic, with no spin–orbit coupling, and so has no g shift and no orbital term. It has no vibrations either. Nuclear spins, moments and abundances are from EasySpin's table, after Stone (IAEA INDC(NDS)-0658 and 0650).", "lab_check": "For nuclei other than transition-metal guests' own, the method passed its check against 73 measured couplings of 45 centres: HSE06's median error in a coupling's size was 7%, with 65 within 30%. DD-PBE0's was 7%, r²SCAN's 10% and PBEsol's 19%. HSE06's median error in 16 measured quadrupole couplings' sizes was 8%, and 58 of 71 centres had the point group of their source's model. Signs weren't checked, and many of the measured values were read from abstracts or from others' tables. Another 8 measured centres have no finished calculation.", "known_error": "In tests in HSE06 on a few centres, the largest coupling of the atom with the most spin changed by up to 7% in a cell twice as large (5 centres, in SiC, AlN, Si₃N₄ and HfO₂), by up to 3% with a higher cutoff and finer grids (9 centres), and by under 1% when relaxed further (10). In the first two of those tests, weaker couplings changed by up to 11% and 6%. All of those were at the Γ point. For five more centres in smaller cells of InGaZnO₄, In₂O₃ and ZnO, three of them at a mean-value point, the higher cutoff and finer grids changed none by over 4%. In narrower gaps the spin reaches further, and the errors are larger: for Se⁺ in Si, in PBEsol, 512 sites on a mesh changed the nearest Si's coupling by about 20%, and a weaker one by over a factor of two. Each PAW file was tested on a few small radicals or free ions, against all-electron X2C in PySCF in the same functional, with the coupling's operator by our own code. Each isotope below has VASP's error in a for the worst test with s-like spin, and for the worst with pure p or d spin, whose a comes from polarisation alone, where there was such a test. Those errors are percentages of the all-electron HSE06 value, and a positive one lies on the side away from zero. With p or d spin, much of r²SCAN's and PBEsol's difference from HSE06 in a is this error in the core's treatment, so b and the atoms' spins compare the functionals more fairly. The field gradients weren't tested in that way. Quadrupole couplings of B, Zn, Ga, Ge and In may be somewhat off. Searching 61 defects again, with three times the random moves, found a lower state at 7 of their 183 stable charges (4%).", "definitions": "Couplings are for H = S·A·I, with the state's whole spin S, and include the sign of the isotope's magnetic moment. The isotropic part a is the contact term. The axial part b is half of the dipolar principal value of largest size, so an axial tensor has a + 2b along its axis and a − b across it. At g = 2, 28.0 MHz splits a line by 1 mT. Vzz is the electric field gradient's principal value of largest size, and η is |Vxx − Vyy|/|Vzz|. In the methods other than HSE06, b and Vzz are from the principal values whose axes lie nearest to HSE06's. An atom's spin is the net spin, in electrons, of all the space that is nearer to it than to any other atom, so a vacancy's is shared among its neighbours. The parts by angular momentum are those within its PAW sphere, which misses much of a diffuse orbital and can take in some of a neighbour's. Places are in Å from the defect's middle. They and the axes are in the Cartesian frame of the primitive cell below. A small v is a vacancy.", "notes": ["In the search this charge was never the lowest, at any Fermi level in the gap, so it would be seen only out of equilibrium, as after light or irradiation."], "structure_in_HSE06": {"in_words": "One F lies between the sites, with 5 Ga at 1.87 to 2.41 Å and 1 N at 2.14 Å. Of the host's other atoms, these have drawn apart: Ga–N from 1.95 to 3.03 Å.", "atoms_as_element_x_y_z_spin": ["F 0.00 0.00 0.00 0.07", "Ga 1.06 -0.61 -1.40 0.00", "N 1.21 -0.70 1.62 0.80", "Ga -0.43 2.08 -0.92 0.00", "Ga -2.02 -0.66 -0.92 0.00", "Ga -0.52 -1.58 1.74 -0.01", "Ga 1.11 1.24 1.75 -0.01", "N -0.52 -1.65 -1.74 0.00", "N 1.17 1.28 -1.73 0.00", "N -2.11 -0.68 1.06 0.00", "N -0.46 2.17 1.06 0.00"]}, "spin_on_all_atoms_by_element": {"HSE06": {"F": 0.07, "Ga": -0.01, "N": 0.94}, "DD-PBE0": {"F": 0.08, "Ga": -0.01, "N": 0.93}, "r²SCAN": {"F": 0.08, "Ga": -0.01, "N": 0.94}, "PBEsol": {"F": 0.09, "Ga": 0.01, "N": 0.9}, "PBEsol on the mesh": {"F": 0.09, "Ga": 0.01, "N": 0.9}}, "isotopes": {"¹⁹F": {"I": "1/2", "γ/2π_MHz/T": 40.078, "natural_abundance_percent": 100.0, "tests_on_radicals": {"with s-like spin": {"all_electron_a_in_HSE06_MHz": 999, "VASP's_error_percent": {"HSE06": -1, "r²SCAN": 7, "PBEsol": 0}}, "with pure p spin": {"all_electron_a_in_HSE06_MHz": 153, "VASP's_error_percent": {"HSE06": 32, "r²SCAN": 205, "PBEsol": 59}}, "VASP's_error_in_b_in_HSE06_percent": 1}}, "¹⁴N": {"I": "1", "γ/2π_MHz/T": 3.078, "Q_barn": 0.02044, "natural_abundance_percent": 99.632, "tests_on_radicals": {"with s-like spin": {"all_electron_a_in_HSE06_MHz": 127, "VASP's_error_percent": {"HSE06": 2, "r²SCAN": 13, "PBEsol": 5}}, "with pure p spin": {"all_electron_a_in_HSE06_MHz": 26.2, "VASP's_error_percent": {"HSE06": 6, "r²SCAN": 67, "PBEsol": 22}}, "VASP's_error_in_b_in_HSE06_percent": 3}}, "⁶⁹Ga": {"I": "3/2", "γ/2π_MHz/T": 10.248, "Q_barn": 0.171, "natural_abundance_percent": 60.108, "tests_on_radicals": {"with s-like spin": {"all_electron_a_in_HSE06_MHz": 1783, "VASP's_error_percent": {"HSE06": -1, "r²SCAN": -3, "PBEsol": 0}}, "with pure p spin": {"all_electron_a_in_HSE06_MHz": -310, "VASP's_error_percent": {"HSE06": 22, "r²SCAN": 31, "PBEsol": 5}}, "VASP's_error_in_b_in_HSE06_percent": -2}}}, "about_the_shells": "No symmetry was imposed on the runs. The approximate point group has those of the crystal's operations that keep the nearby atoms within 0.07 Å (0.2 Å in a flexible network, if its bonds match), and the main spins and their couplings within 15%, in HSE06 or on a mesh if one was run. Spins and tensors are averaged over it, since the supercell and its k-point often have less symmetry than the defect. Where they split like nuclei by more than that, the group found is too low. A shell is the nuclei of one element that lie about as far from the defect's middle and whose principal values match within about 5% of the largest, by symmetry or by chance. Its values are their mean, and its place, neighbours and axis are those of one of them. Only the defect's own atoms, those with the most spin and the most strongly coupled are given, and none that lies nearly as close to the defect's image in the next cell. The values are for one frozen structure, whose spin can be gathered on fewer atoms than ESR finds. A real centre that hops or tunnels between like distortions shows their average, and one on another of the host's sites may differ.", "approximate_point_group": "Cs", "shells": [{"nucleus": "¹⁹F", "count": 1, "role": "the defect's own", "place_Å": "0.00 0.00 0.00", "from_the_nearest_atom_with_the_most_spin_Å": 2.14, "neighbours": "1 Ga at 1.87 Å and 1 N at 2.14 Å", "spin_on_each_atom": {"HSE06": 0.074, "DD-PBE0": 0.077, "r²SCAN": 0.077, "PBEsol": 0.09, "PBEsol on the mesh": 0.089}, "spin_in_its_sphere_in_HSE06": {"s": 0.004, "p": 0.065}, "isotropic_a_MHz": {"HSE06": 330, "DD-PBE0": 314, "r²SCAN": 337, "PBEsol": 260, "PBEsol on the mesh": 263}, "core's_part_of_a_in_HSE06_MHz": -97.3, "axial_b_MHz": {"HSE06": 147, "DD-PBE0": 152, "r²SCAN": 154, "PBEsol": 169, "PBEsol on the mesh": 168}, "principal_values_in_HSE06_MHz": [624, 183, 183], "axis_of_b_in_HSE06": "0.67 -0.39 0.63"}, {"nucleus": "¹⁴N", "count": 1, "role": "the one with the most spin in HSE06", "place_Å": "1.21 -0.70 1.62", "neighbours": "3 Ga at 1.88 to 1.95 Å and 1 F at 2.14 Å", "spin_on_each_atom": {"HSE06": 0.802, "DD-PBE0": 0.785, "r²SCAN": 0.784, "PBEsol": 0.704, "PBEsol on the mesh": 0.709}, "spin_in_its_sphere_in_HSE06": {"s": 0.022, "p": 0.54}, "isotropic_a_MHz": {"HSE06": 32.2, "DD-PBE0": 29.5, "r²SCAN": 58.1, "PBEsol": 24.1, "PBEsol on the mesh": 24.0}, "core's_part_of_a_in_HSE06_MHz": -39.9, "axial_b_MHz": {"HSE06": 39.0, "DD-PBE0": 38.4, "r²SCAN": 38.8, "PBEsol": 34.1, "PBEsol on the mesh": 34.3}, "principal_values_in_HSE06_MHz": [110, -6.92, -6.75], "axis_of_b_in_HSE06": "0.19 -0.11 0.98", "quadrupole_coupling_eQVzz/h_MHz": {"HSE06": 4.01, "DD-PBE0": 3.9, "r²SCAN": 3.79, "PBEsol": 3.26, "PBEsol on the mesh": 3.3}, "η_in_HSE06": 0.02}, {"nucleus": "⁶⁹Ga", "count": 1, "place_Å": "2.84 -1.64 1.73", "from_the_nearest_atom_with_the_most_spin_Å": 1.88, "neighbours": "4 N at 1.88 to 1.95 Å", "spin_on_each_atom": {"HSE06": -0.004, "DD-PBE0": -0.003, "r²SCAN": -0.005, "PBEsol": 0.001, "PBEsol on the mesh": 0.001}, "spin_in_its_sphere_in_HSE06": {"s": -0.006, "p": -0.01, "d": 0.011}, "isotropic_a_MHz": {"HSE06": -106, "DD-PBE0": -101, "r²SCAN": -108, "PBEsol": -88.3, "PBEsol on the mesh": -88.4}, "axial_b_MHz": {"HSE06": 2.29, "DD-PBE0": 2.32, "r²SCAN": 1.77, "PBEsol": 1.99, "PBEsol on the mesh": 2.05}, "principal_values_in_HSE06_MHz": [-109, -108, -102], "axis_of_b_in_HSE06": "0.83 -0.48 -0.29", "quadrupole_coupling_eQVzz/h_MHz": {"HSE06": 18.2, "DD-PBE0": 18.2, "r²SCAN": 17.9, "PBEsol": 18.0, "PBEsol on the mesh": 18.0}, "η_in_HSE06": 0.49}, {"nucleus": "⁶⁹Ga", "count": 2, "place_Å": "1.11 1.24 1.75", "from_the_nearest_atom_with_the_most_spin_Å": 1.95, "neighbours": "4 N at 1.95 Å", "spin_on_each_atom": {"HSE06": -0.007, "DD-PBE0": -0.006, "r²SCAN": -0.008, "PBEsol": -0.004, "PBEsol on the mesh": -0.004}, "spin_in_its_sphere_in_HSE06": {"s": -0.004, "p": -0.009, "d": 0.004}, "isotropic_a_MHz": {"HSE06": -70.8, "DD-PBE0": -66.4, "r²SCAN": -70.5, "PBEsol": -61.2, "PBEsol on the mesh": -60.7}, "axial_b_MHz": {"HSE06": -1.72, "DD-PBE0": -1.52, "r²SCAN": -2.14, "PBEsol": -1.19, "PBEsol on the mesh": -1.19}, "principal_values_in_HSE06_MHz": [-74.3, -69.8, -68.3], "axis_of_b_in_HSE06": "0.06 1.00 -0.04", "quadrupole_coupling_eQVzz/h_MHz": {"HSE06": 18.2, "DD-PBE0": 17.9, "r²SCAN": 17.8, "PBEsol": 16.5, "PBEsol on the mesh": 16.6}, "η_in_HSE06": 0.68}, {"nucleus": "⁶⁹Ga", "count": 1, "place_Å": "1.12 -0.65 4.25", "from_the_nearest_atom_with_the_most_spin_Å": 2.63, "neighbours": "4 N at 1.96 to 1.97 Å", "spin_on_each_atom": {"HSE06": -0.001, "DD-PBE0": 0.0, "r²SCAN": -0.002, "PBEsol": 0.001, "PBEsol on the mesh": 0.002}, "spin_in_its_sphere_in_HSE06": {"s": -0.002, "p": -0.005, "d": 0.003}, "isotropic_a_MHz": {"HSE06": -37.2, "DD-PBE0": -33.8, "r²SCAN": -37.9, "PBEsol": -20.3, "PBEsol on the mesh": -21.2}, "axial_b_MHz": {"HSE06": 1.02, "DD-PBE0": 1.01, "r²SCAN": 0.91, "PBEsol": 1.18, "PBEsol on the mesh": 1.2}, "principal_values_in_HSE06_MHz": [-38.8, -37.6, -35.2], "axis_of_b_in_HSE06": "0.35 -0.20 0.92", "quadrupole_coupling_eQVzz/h_MHz": {"HSE06": 4.28, "DD-PBE0": 4.17, "r²SCAN": 4.28, "PBEsol": 3.74, "PBEsol on the mesh": 3.87}, "η_in_HSE06": 0.8}, {"nucleus": "¹⁴N", "count": 1, "place_Å": "2.76 -1.58 3.68", "from_the_nearest_atom_with_the_most_spin_Å": 2.72, "neighbours": "4 Ga at 1.93 to 1.97 Å", "spin_on_each_atom": {"HSE06": 0.078, "DD-PBE0": 0.082, "r²SCAN": 0.086, "PBEsol": 0.1, "PBEsol on the mesh": 0.097}, "spin_in_its_sphere_in_HSE06": {"s": 0.006, "p": 0.057}, "isotropic_a_MHz": {"HSE06": 14.7, "DD-PBE0": 14.3, "r²SCAN": 16.6, "PBEsol": 13.5, "PBEsol on the mesh": 13.6}, "core's_part_of_a_in_HSE06_MHz": -4.12, "axial_b_MHz": {"HSE06": 4.3, "DD-PBE0": 4.48, "r²SCAN": 4.7, "PBEsol": 5.18, "PBEsol on the mesh": 5.03}, "principal_values_in_HSE06_MHz": [23.3, 10.5, 10.4], "axis_of_b_in_HSE06": "0.55 -0.32 0.77", "quadrupole_coupling_eQVzz/h_MHz": {"HSE06": 0.26, "DD-PBE0": 0.24, "r²SCAN": 0.23, "PBEsol": 0.14, "PBEsol on the mesh": 0.15}, "η_in_HSE06": 0.28}, {"nucleus": "⁶⁹Ga", "count": 1, "place_Å": "1.06 -0.61 -1.40", "from_the_nearest_atom_with_the_most_spin_Å": 3.03, "neighbours": "1 F at 1.87 Å and 3 N at 1.90 to 1.92 Å", "spin_on_each_atom": {"HSE06": 0.0, "DD-PBE0": 0.0, "r²SCAN": 0.0, "PBEsol": 0.001, "PBEsol on the mesh": 0.001}, "spin_in_its_sphere_in_HSE06": {"p": -0.001}, "isotropic_a_MHz": {"HSE06": -5.41, "DD-PBE0": -4.67, "r²SCAN": -3.24, "PBEsol": -0.96, "PBEsol on the mesh": -2.25}, "axial_b_MHz": {"HSE06": 0.23, "DD-PBE0": 0.25, "r²SCAN": 0.13, "PBEsol": 0.35, "PBEsol on the mesh": 0.34}, "principal_values_in_HSE06_MHz": [-5.77, -5.51, -4.95], "axis_of_b_in_HSE06": "-0.02 0.01 1.00", "quadrupole_coupling_eQVzz/h_MHz": {"HSE06": 71.6, "DD-PBE0": 71.1, "r²SCAN": 70.1, "PBEsol": 68.8, "PBEsol on the mesh": 68.7}, "η_in_HSE06": 0.07}, {"nucleus": "⁶⁹Ga", "count": 2, "place_Å": "4.34 -0.64 4.28", "from_the_nearest_atom_with_the_most_spin_Å": 4.1, "neighbours": "4 N at 1.93 to 1.95 Å", "spin_on_each_atom": {"HSE06": 0.002, "DD-PBE0": 0.003, "r²SCAN": 0.003, "PBEsol": 0.004, "PBEsol on the mesh": 0.004}, "spin_in_its_sphere_in_HSE06": {"p": 0.001, "d": 0.001}, "isotropic_a_MHz": {"HSE06": -3.22, "DD-PBE0": -2.75, "r²SCAN": -4.15, "PBEsol": -2.09, "PBEsol on the mesh": -0.84}, "axial_b_MHz": {"HSE06": 1.71, "DD-PBE0": 1.85, "r²SCAN": 1.93, "PBEsol": 2.4, "PBEsol on the mesh": 2.41}, "principal_values_in_HSE06_MHz": [-5.15, -4.71, 0.19], "axis_of_b_in_HSE06": "0.72 0.68 0.11", "quadrupole_coupling_eQVzz/h_MHz": {"HSE06": -1.42, "DD-PBE0": -1.39, "r²SCAN": -1.38, "PBEsol": -1.35, "PBEsol on the mesh": -1.37}, "η_in_HSE06": 0.92}], "agreement_between_methods": {"about": "Each is against HSE06. The overlap is 1 − Σ|s − s′|/Σ(|s| + |s′|) over all atoms, and is 1 where their spins are the same. The counts and the mean are over the shells above that have a principal value of 5 MHz or more in HSE06, and the mean is of the changes' sizes, in the principal value whose axis lies nearest to that of HSE06's largest.", "DD-PBE0": {"overlap_of_the_atoms'_spins": 0.98, "shells_with_the_same_sign_of_a": "8 of 8", "same_strongest_shell": true, "mean_change_in_the_largest_principal_value_percent": 5}, "r²SCAN": {"overlap_of_the_atoms'_spins": 0.98, "shells_with_the_same_sign_of_a": "8 of 8", "same_strongest_shell": true, "mean_change_in_the_largest_principal_value_percent": 13}, "PBEsol": {"overlap_of_the_atoms'_spins": 0.91, "shells_with_the_same_sign_of_a": "8 of 8", "same_strongest_shell": true, "mean_change_in_the_largest_principal_value_percent": 22}}, "host_crystal": {"space_group": "P6_3mc", "primitive_cell_Å": ["3.1839 0.0000 0.0000", "-1.5920 2.7574 0.0000", "0.0000 0.0000 5.1846"], "supercell_matrix": [[3, -1, 1], [-2, -3, 2], [1, -2, -2]], "nearest_image_Å": 12.6}, "run_times": ["a rough start in PBEsol or PBEsol+U, an HSE06 relaxation, and the couplings in HSE06 and then in the three other methods, and in PBEsol on a mesh, in VASP (157 atoms): 6,972 s on 32 vCPUs (Intel Xeon)."]}